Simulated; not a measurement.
{"formula": "BiSbTe3", "space_group": "P2/m", "property": "a dopant's or impurity's charge states, levels and formation energy", "of": {"defect": "interstitial Mg"}, "series": ["Guests between the atoms in BiSbTe3 (P2/m)", "Mg between the atoms in different crystals"], "results": {"r²SCAN+rVV10": {"method": {"name": "r²SCAN+rVV10 supercell at one k-point, searched from several starting structures in PBEsol, corrected for its size, and set against HSE06's band edges, with the energies of the states that are stable or nearly so from a larger supercell of 100 atoms at four k-points", "program": "VASP 6.6.1 for the supercells and the alignment of the band edges, and our DFT code for the host's permittivities, gap in HSE06 and competing phases, with our own scripts for the search, the relaxations and the size correction", "known_error": "As it's run here, against 10 measured levels of interstitials (all in Si or Ge), this method was 0.08 eV off on average, or 7% of the gap (18% at worst), where guessing mid-gap is 27% off. Any that it didn't find in the gap (2) count as at its edge. That passed our mark. For impurities of all sorts it missed our pass mark in Ge, since it lacked over a fifth of the levels and it often mistook the change from one guest to another: 29 levels were 24% of the gap off on average, and mostly too high. The tests of the method as it's run here weren't blind: the calculation, and our rules for which values count, were refined after results on those cases had been seen, though nothing was fitted to them. Formation energies were checked only for 8 interstitial 3d metals in Si, and were 0.43 eV (16%) from measured ones on average, and mostly too low.", "formation_energies": "They are VASP's, all lowered by 0.02 eV, which is our DFT code's difference from it on single points at a charge of +2, each with its own elements. That is because VASP's PAW files here are lighter."}, "values": {"host_band_gap_in_HSE06_eV": 0.6, "stable_charges": [2, 1, 0], "further_charges_may_be_stable": true, "transition_levels": [{"charges": "+2/+1", "rests_on": "a hydrogen-like model with r²SCAN's band mass", "above_valence_band_eV": 0.6, "below_conduction_band_eV": 0.0, "kind": "shallow donor"}, {"charges": "+1/0", "rests_on": "a hydrogen-like model with r²SCAN's band mass", "above_valence_band_eV": 0.6, "below_conduction_band_eV": 0.0, "kind": "shallow donor"}], "formation_energy_with_fermi_level_at_valence_band_top_eV": {"+2": 0.31, "+1": 0.91, "0": 1.51}, "formation_energy_with_fermi_level_in_mid_gap_eV": 0.91, "growth_for_these_energies": {"favours_the_defect": "most", "chemical_potentials_from_elements_at_0_K_eV": {"Mg": -1.83}, "in_equilibrium_with": ["elemental Sb", "solid Sb₂Te₃ from the Materials Project", "solid MgTe from the Materials Project"]}}, "bader_charges": {"method": "Bader's partition of r²SCAN+rVV10's density in our DFT code, on VASP's structures and spins, in units of e. They are usually much smaller than formal charges.", "by_the_cell's_charge": {"+2": {"guest": 1.62, "nearest_neighbours": [{"element": "Sb", "count": 2, "mean_charge": 0.61, "in_the_perfect_crystal": 0.6}, {"element": "Te", "count": 6, "mean_charge": -0.59, "in_the_perfect_crystal": -0.38}]}}}, "second_code": {"method": "Our DFT code repeated the stable states in r²SCAN+rVV10 as single points on VASP's structures and spins, with its own PAW files and its own energies of the elements. It then searched each for a lower electronic state, with the spin free and the atoms held. The structures, the band edges, any change in a larger supercell and any hydrogen-like estimate are taken from the first calculation, so those aren't checked.", "formation_energy_from_the_elements_in_mid_gap": {"VASP_eV": -0.9, "dft_eV": -0.92, "difference_as_percent": -2.6}, "search_by_charge": {"+2": "It found no state more than 0.05 eV lower."}}}, "HSE06": {"method": {"name": "HSE06 supercell at one k-point, with the atoms relaxed from where r²SCAN+rVV10 left them after a search in PBEsol, and corrected for its size, with r²SCAN+rVV10's changes of energy in a larger supercell of 100 atoms at four k-points", "program": "Our DFT code, after the semilocal runs in VASP 6.6.1, with our own scripts for the search, the relaxations and the size correction", "known_error": "As it's run here, against 9 measured levels of interstitials (all in Si or Ge), this method was 0.13 eV off on average, or 12% of the gap (28% at worst), where guessing mid-gap is 26% off. Any that it didn't find in the gap (2) count as at its edge. That missed our pass mark, since it lacked over a fifth of the levels. It gave no value for 1 more. For impurities of all sorts it missed our pass mark in Ge, since it lacked over a fifth of the levels and it often mistook the change from one guest to another: 30 levels were 24% of the gap off on average, and mostly too high. The tests of the method as it's run here weren't blind: the calculation, and our rules for which values count, were refined after results on those cases had been seen, though nothing was fitted to them."}, "values": {"host_band_gap_eV": 0.63, "stable_charges": [2, 1, 0], "further_charges_may_be_stable": true, "transition_levels": [{"charges": "+2/+1", "rests_on": "a hydrogen-like model with r²SCAN's band mass", "above_valence_band_eV": 0.63, "below_conduction_band_eV": 0.0, "kind": "shallow donor"}, {"charges": "+1/0", "rests_on": "a hydrogen-like model with r²SCAN's band mass", "above_valence_band_eV": 0.63, "below_conduction_band_eV": 0.0, "kind": "shallow donor"}]}}, "DD-RSH-CAM": {"method": {"name": "DD-RSH-CAM supercell at one k-point, with the atoms relaxed from where r²SCAN+rVV10 left them after a search in PBEsol, and corrected for its size, with r²SCAN+rVV10's changes of energy in a larger supercell of 100 atoms at four k-points", "program": "Our DFT code, after the semilocal runs in VASP 6.6.1, with our own scripts for the search, the relaxations and the size correction", "known_error": "As it's run here, against 9 measured levels of interstitials (all in Si or Ge), this method was 0.23 eV off on average, or 20% of the gap (54% at worst), and mostly too high, where guessing mid-gap is 26% off. Any that it didn't find in the gap (2) count as at its edge. That missed our pass mark, since it lacked over a fifth of the levels. It gave no value for 1 more. For impurities of all sorts it missed our pass mark in Ge, since it lacked over a fifth of the levels and it often mistook the change from one guest to another: 30 levels were 23% of the gap off on average, and mostly too high. The tests of the method as it's run here weren't blind: the calculation, and our rules for which values count, were refined after results on those cases had been seen, though nothing was fitted to them."}, "values": {"host_band_gap_eV": 0.47, "stable_charges": [2, 1, 0], "further_charges_may_be_stable": true, "transition_levels": [{"charges": "+2/+1", "rests_on": "a hydrogen-like model with r²SCAN's band mass", "above_valence_band_eV": 0.47, "below_conduction_band_eV": 0.0, "kind": "shallow donor"}, {"charges": "+1/0", "rests_on": "a hydrogen-like model with r²SCAN's band mass", "above_valence_band_eV": 0.47, "below_conduction_band_eV": 0.0, "kind": "shallow donor"}]}}}, "agreement": "The functionals r²SCAN+rVV10, HSE06 and DD-RSH-CAM agree that this defect can turn positive (a donor level), and that it is stable at a charge of +2, +1 and 0. A level counts here however deep it is, and needn't dope the crystal. Further charges may be stable in each. Of the levels that can be compared, (+2/+1) differs most: r²SCAN+rVV10, HSE06 and DD-RSH-CAM make it shallow by the same hydrogen-like model, and differ by under 1% of the gap. These results aren't independent: the hybrids start from r²SCAN+rVV10's structures and spins, or from each other's, and try no other charge, and r²SCAN+rVV10 takes HSE06's band edges.", "formation_energy_from_the_elements_in_mid_gap": {"about": "The guest comes from its element at 0 K, and any atom that it replaces returns to its own, so no compound limits their chemical potentials. The Fermi level is in the middle of HSE06's gap, and each method has its own lowest charge there. The elements have r²SCAN's structures and magnetic orders in each method, but for weak moments and moves worth under 0.05 eV, and any change that r²SCAN found in a larger supercell is added in each. Unless it's noted otherwise, the r²SCAN and rev-vdW-DF2 values are VASP's, shifted by our DFT code's difference from it on single points in r²SCAN. The HSE06 value comes from the same code and supercells as its levels, with no dispersion forces. The rev-vdW-DF2 value comes from single points in VASP on r²SCAN's structures and spins, at each charge within 0.5 eV of the lowest in r²SCAN. HSE06's and rev-vdW-DF2's formation energies haven't been checked against measurements.", "r²SCAN+rVV10": {"program": "VASP, shifted towards our DFT code", "charge": 2, "energy_eV": -0.92}, "HSE06": {"program": "our DFT code", "charge": 2, "energy_eV": -0.93, "by_charge_with_fermi_level_at_valence_band_top_eV": {"+2": -1.56}}, "rev-vdW-DF2": {"program": "VASP, shifted towards our DFT code", "charge": 2, "energy_eV": -0.74}, "agreement": {"on_the_sign": "they agree", "spread_eV": 0.19, "spread_as_percent_of_the_mean_size": 22}}, "explaining_quantities": {"about": "These are for the first supercell, and the charges that came out stable, except those whose energy is only an estimate. Each functional relaxes from the last one's structure, and stops once it's predicted to gain under 8 meV more (16 in r²SCAN, after its first step), so distances may be a few hundredths of an Å off its own minimum, or still the last one's. One k-point can split bonds that should be equal, by as much as 6% for a soft centre in a narrow gap, and so a splitting of that size doesn't show a real distortion. A guest's move off its site may be false too. Orbitals are Kohn–Sham ones at the supercell's one k-point, which misses the band edges, and count from that functional's own valence-band top with no correction for the cell's charge, so they aren't transition levels. The nearest atoms needn't all be bonded.", "host_band_edges_on_r²SCAN+rVV10's_structure_with_the_mean_potentials_aligned": {"r²SCAN+rVV10": {"valence_band_top_eV": 0.0, "conduction_band_bottom_eV": 0.44}, "HSE06": {"valence_band_top_eV": -0.16, "conduction_band_bottom_eV": 0.44}}, "host_static_permittivity_in_r²SCAN_principal_values": [27.1, 157.0, 159.9], "r²SCAN+rVV10": {"moments_and_shares": "within VASP's atomic spheres", "by_charge": {"+2": {"nearest_atoms_Å": {"Te": [2.91, 2.91, 2.91, 2.92, 2.93, 2.94], "Sb": [3.45, 3.46]}, "largest_move_of_a_host_atom_Å": 0.26, "the_cell's_moment_μB": 0, "highest_filled_orbital": {"eV": -0.24, "percent_on_the_guest": 0}, "lowest_empty_orbital": {"eV": 0.63, "percent_on_the_guest": 1}}}}, "HSE06": {"moments_and_shares": "Hirshfeld's and Voronoi's, in our DFT code", "by_charge": {"+2": {"nearest_atoms_Å": {"Te": [2.92, 2.92, 2.92, 2.93, 2.94, 2.95], "Sb": [3.46, 3.47]}, "largest_move_of_a_host_atom_Å": 0.26, "the_cell's_moment_μB": 0, "highest_filled_orbital": {"eV": -0.22, "percent_on_the_guest": 0}, "lowest_empty_orbital": {"eV": 0.89, "percent_on_the_guest": 1}}}}, "DD-RSH-CAM": {"moments_and_shares": "Hirshfeld's and Voronoi's, in our DFT code", "by_charge": {"+2": {"nearest_atoms_Å": {"Te": [2.92, 2.92, 2.92, 2.93, 2.94, 2.95], "Sb": [3.44, 3.45]}, "largest_move_of_a_host_atom_Å": 0.25, "the_cell's_moment_μB": 0, "highest_filled_orbital": {"eV": -0.25, "percent_on_the_guest": 0}, "lowest_empty_orbital": {"eV": 0.7, "percent_on_the_guest": 1}}}}}, "structure": {"host": {"relaxed_in": "r²SCAN+rVV10", "relaxed_by": "our DFT code", "cell": {"a": 7.526, "b": 4.339, "c": 10.692, "beta": 103.61}, "sites": [["Bi", "2m", 0.3967, 0, 0.1951], ["Sb", "2n", 0.1013, 0.5, 0.8084], ["Te", "1a", 0, 0, 0], ["Te", "1e", 0.5, 0.5, 0], ["Te", "2m", 0.2064, 0, 0.646], ["Te", "2n", 0.2771, 0.5, 0.3604]], "starting_structure": "an ordered model of a disordered alloy, made by putting other elements into a structure from the Materials Project or the Crystallography Open Database and relaxing it with the learned potential PET-OMat"}, "defect_in_r²SCAN+rVV10": {"supercell_vectors_Å": [[-7.526, 8.678, 0.004], [5.016, 4.339, 10.388], [2.51, 8.678, -10.393]], "the_16_nearest_atoms_from_the_guest_by_charge_Å": {"+2": [["Te", 1.16, -2.15, 1.58], ["Te", -2.49, 0.0, 1.5], ["Te", 2.48, 0.0, -1.53], ["Te", -1.17, 2.14, -1.6], ["Te", 1.18, 2.17, 1.57], ["Te", -1.19, -2.16, -1.59], ["Sb", -0.01, 0.03, 3.45], ["Sb", 0.01, -0.02, -3.46], ["Te", -2.48, -4.35, 1.4], ["Te", 2.48, 4.35, -1.43], ["Te", -2.49, 4.36, 1.43], ["Te", 2.49, -4.36, -1.45], ["Te", 5.09, 0.0, 1.39], ["Te", -5.09, 0.01, -1.42], ["Bi", 3.81, -2.12, 3.16], ["Sb", -0.1, 4.36, 3.19]]}}}, "notes": {"on all the methods": ["Charges from +2 to 0 were calculated, in a supercell of 50 atoms whose images lie 11.5 Å apart. There, at one mean-value k-point, away from Γ, VASP relaxed 74 defect structures with PBEsol, and then, with r²SCAN+rVV10, the best at each charge that the defect held. A relaxation stops, often at its first step in the second functional, once it is predicted to gain under 4 meV more in the first or 8 meV in the second (16 after its first step), and that gain is counted. One that runs out of steps may have up to 50 meV left. The size correction (after Kumagai and Oba) uses a static permittivity of 27 to 160 by axis. Across a direct gap of only 0.47 eV that permittivity may be too large, and so the correction too small. It may also be unconverged. Of the structures in PBEsol, 48 began from random places, at charges of +2 and 0, and 17 of these came to no usable end. An earlier best structure at each such charge was also relaxed further in PBEsol, towards a tolerance of 0.2 meV. Where PBEsol left other forms near the best there, the lowest few were relaxed in r²SCAN+rVV10 too. Last, three in PBEsol began from the best structure of a nearby charge. That stage found no clearly lower state that is counted.", "No run was made at a negative charge, since the search stops where PBEsol shows no level of the defect's own for more electrons, so such a state isn't ruled out.", "Only its likeliest places and some random ones were calculated, so a lower one may have been missed.", "A guest that takes a host atom's site, and leaves that atom between the others, can count as this defect too, but the search often misses such forms. The values aren't compared with those of the two as separate defects, which may cost less.", "Only the nearest neighbours are listed, so longer bonds may be left out.", "Every value leaves out spin–orbit coupling, which in r²SCAN+rVV10 narrows the host's gap by 0.35 eV (78%).", "The host was relaxed with its symmetry kept. On a coarser k-mesh that both codes took, VASP's gap with the supercell's PAW files differs from our DFT code's in HSE06 by −0.069 eV (−11.4%), and in DD-RSH-CAM by −0.055 eV (−11.9%). The conduction-band bottom is set by our DFT code's gap, so depths below it from VASP's cells would change by as much against VASP's own.", "DD-RSH-CAM's share of exact exchange comes from the electronic permittivity in r²SCAN, and wasn't made self-consistent. Fitted to the screening in the random-phase approximation on r²SCAN's bands, its inverse range is 1.17 Å⁻¹.", "Spin–orbit coupling closes the host's gap in r²SCAN, or nearly does, and may invert its bands, so that gap's change may understate how far the edges move.", "The search can still miss a lower structure. In 91 settled defects of a random sample, twelve further random starting structures at each charge that they held lowered the least energy at some Fermi level by over 0.1 eV in 11, in r²SCAN's first supercell. The median of those falls was 0.4 eV (17% of the gap), and the largest 1.9 eV. Counting unstable charges too, 27 of 424 states fell by over 0.1 eV. This record's search had one more round than was tested there, and how often that still misses a structure wasn't measured.", "To scale any error here, 0.1 eV is 17% of this crystal's gap in HSE06. The tests and other runs of ours that the methods' notes cite mostly used earlier builds of the programs."], "on r²SCAN+rVV10": ["Aligned by the mean electrostatic potential, HSE06's valence-band top lies 0.16 eV below r²SCAN+rVV10's, and its conduction-band bottom 0.01 eV above r²SCAN+rVV10's, whose gap is 0.44 eV with the supercell's settings. Unless it is said below, a deep level stays put while those edges move, so its depth changes by that edge's shift.", "With r²SCAN+rVV10, VASP also relaxed the states that are stable or nearly so in a larger supercell, of 100 atoms whose images lie 15.1 Å apart, and corrected them likewise. That changed their energies by +0.03 eV at +2 and +0.05 eV at 0. In that cell they and the perfect crystal were last relaxed with four k-points in place of one, which by itself changed their energies by up to 0.02 eV. The results include those changes, while the structures are the first cell's. Any other charge takes the change of the nearest one that was repeated. Counting from the valence-band top, the first cell alone gave (+2/+1) shallow, under 0.01 eV from the conduction-band bottom by a hydrogen-like model; (+1/0) shallow, under 0.01 eV from the conduction-band bottom by a hydrogen-like model.", "The level (+2/+1) is shallow: no deeper state of its electron was found by a search that began in PBEsol, and a hydrogen-like model with a calculated band mass of 0.17 free-electron masses binds it by under 0.01 eV. The level (+1/0) is shallow: no deeper state of its electron was found by a search that began in PBEsol, and a hydrogen-like model with a calculated band mass of 0.17 free-electron masses binds it by under 0.01 eV.", "At a charge of +2, it has 6 Te at 2.91 to 2.94 Å and 2 Sb at 3.45 Å.", "At a charge of 0 it or the atoms near it can rearrange, but the best such structure that was found misses being stable by 0.14 eV where it comes nearest: it has 1 Sb at 2.73 Å and 3 Te at 2.77 Å, and one Sb atom has moved 1.8 Å away from it.", "These energies put the crystal 2 meV per atom above its competing phases of other formulas, which is within the functional's error, so it is taken as level with them, which narrows the chemical potentials' range or fixes them. From its element at 0 K, whatever else that would form, it costs 1.84 eV less.", "The chemical potentials rest on energies at 0 K in r²SCAN+rVV10, by our DFT code, of the elements, the host and any competing phases, each relaxed within its symmetry and searched for lower magnetic states in small cells. Those phases were picked from lists of known and predicted crystals by earlier calculations and learned potentials' estimates, so one may have been missed. Unmeasured cells that seem to be only the host with a little of the guest weren't counted."], "on HSE06": ["Our DFT code then relaxed the perfect cell and four of the defect's structures in HSE06, on the same lattice but without dispersion forces. The perfect cell's atoms moved by up to 0.05 Å, which gained 0.05 eV, and the defect's structures were given the same moves beforehand. The valence-band top and the gap of 0.63 eV are HSE06's by our DFT code for the crystal's own cell, whose atoms were relaxed likewise, but on a k-mesh and with its symmetry kept. That widened the gap by 0.03 eV.", "At each structure's end our DFT code searched for a lower electronic state, with the net spin free. The atoms were held in that search, so it can miss a state that is lower only once they have moved. For the states that count it found none more than 0.03 eV lower.", "With r²SCAN+rVV10, VASP also relaxed the states that are stable or nearly so in a larger supercell, of 100 atoms whose images lie 15.1 Å apart, and corrected them likewise. That changed their energies by +0.03 eV at +2 and +0.05 eV at 0. In that cell they and the perfect crystal were last relaxed with four k-points in place of one, which by itself changed their energies by up to 0.02 eV. HSE06 wasn't run in that cell, and its energies at those charges are given the same changes. Any other charge takes the change of the nearest one that was repeated.", "As the Fermi level rises through the gap, the defect's charge goes from +2 to +1, then 0. (+2/+1) is shallow: no deeper state of its electron was found, and a hydrogen-like model with a calculated band mass of 0.17 free-electron masses binds it by under 0.01 eV. (+1/0) is shallow: no deeper state of its electron was found, and a hydrogen-like model with a calculated band mass of 0.17 free-electron masses binds it by under 0.01 eV. No negative state was found to be stable in the gap.", "Counting from the valence-band top, the study from r²SCAN+rVV10's energies, in HSE06's gap of 0.60 eV on r²SCAN's structure, has (+2/+1) shallow, under 0.01 eV from the conduction-band bottom by a hydrogen-like model; (+1/0) shallow, under 0.01 eV from the conduction-band bottom by a hydrogen-like model.", "At a charge of +2, it has 6 Te at 2.92 to 2.95 Å and 2 Sb at 3.46 Å.", "At a charge of 0 it can rearrange, but the best such structure that was found misses being stable by 0.05 eV where it comes nearest: it has 1 Sb at 2.76 Å and 3 Te at 2.78 Å, and one Sb atom has moved 1.9 Å away from it.", "The defect's own relaxation in HSE06 gained 0.02 eV at +2, 0.03 eV at +1 and 0.03 eV at 0.", "These further numbers aren't settled. Another state at a charge of +1 isn't counted, since some of the charge is in a band. If it is counted, then by HSE06's own states, at +2, +1 and 0, (+2/+1) lies 0.16 eV inside the conduction band. The energy of so spread an electron depends on the cell. At its one k-point, the perfect crystal's lowest empty level lies 0.26 eV above the conduction-band bottom, and the electron gains up to 0.08 eV by exchange with itself.", "A shallow level's depth isn't the hybrid's own, since the model takes the mass and permittivity that the study in r²SCAN used."], "on DD-RSH-CAM": ["Our DFT code then relaxed the perfect cell and four of the defect's structures in DD-RSH-CAM, on the same lattice but without dispersion forces. The perfect cell's atoms moved by up to 0.02 Å, which gained 0.00 eV, and the defect's structures were given the same moves beforehand. The valence-band top and the gap of 0.47 eV are DD-RSH-CAM's by our DFT code for the crystal's own cell, whose atoms were relaxed likewise, but on a k-mesh and with its symmetry kept. That widened the gap by 0.01 eV. DD-RSH-CAM's share of exact exchange falls from 100% at short range to 3% at long range, which is the inverse of the crystal's electronic permittivity, and is half way between at 0.4 Å.", "At each structure's end our DFT code searched for a lower electronic state, with the net spin free. The atoms were held in that search, so it can miss a state that is lower only once they have moved. For the states that count it found none more than 0.03 eV lower.", "With r²SCAN+rVV10, VASP also relaxed the states that are stable or nearly so in a larger supercell, of 100 atoms whose images lie 15.1 Å apart, and corrected them likewise. That changed their energies by +0.03 eV at +2 and +0.05 eV at 0. In that cell they and the perfect crystal were last relaxed with four k-points in place of one, which by itself changed their energies by up to 0.02 eV. DD-RSH-CAM wasn't run in that cell, and its energies at those charges are given the same changes. Any other charge takes the change of the nearest one that was repeated.", "As the Fermi level rises through the gap, the defect's charge goes from +2 to +1, then 0. (+2/+1) is shallow: no deeper state of its electron was found, and a hydrogen-like model with a calculated band mass of 0.17 free-electron masses binds it by under 0.01 eV. (+1/0) is shallow: no deeper state of its electron was found, and a hydrogen-like model with a calculated band mass of 0.17 free-electron masses binds it by under 0.01 eV. No negative state was found to be stable in the gap.", "Counting from the valence-band top, the study from r²SCAN+rVV10's energies, in HSE06's gap of 0.6 eV, has (+2/+1) shallow, under 0.01 eV from the conduction-band bottom by a hydrogen-like model; (+1/0) shallow, under 0.01 eV from the conduction-band bottom by a hydrogen-like model.", "At a charge of +2, it has 6 Te at 2.92 to 2.95 Å and 2 Sb at 3.45 Å.", "At a charge of 0 it can rearrange, but the best such structure that was found misses being stable by 0.17 eV where it comes nearest: it has 1 Sb at 2.77 Å and 3 Te at 2.79 Å, and one Sb atom has moved 1.9 Å away from it.", "The defect's own relaxation in DD-RSH-CAM gained 0.01 eV at +2, 0.02 eV at +1 and 0.02 eV at 0.", "These further numbers aren't settled. Another state at a charge of +1 isn't counted, since some of the charge is in a band. If it is counted, then by DD-RSH-CAM's own states, at +2, +1 and 0, (+2/+1) lies 0.15 eV inside the conduction band. The energy of so spread an electron depends on the cell. At its one k-point, the perfect crystal's lowest empty level lies 0.25 eV above the conduction-band bottom, and the electron gains up to 0.06 eV by exchange with itself.", "A shallow level's depth isn't the hybrid's own, since the model takes the mass and permittivity that the study in r²SCAN used."]}, "run_times": ["HSE06 single point, with a search for lower states, in our DFT code (50 atoms): 265 s on 8 vCPUs (AMD EPYC).", "HSE06 relaxation, with a search for lower states, in our DFT code, 5 runs (50 to 51 atoms): 181 to 1,672 s each on 8 vCPUs (AMD EPYC, Intel Xeon).", "HSE06 band edges of the host in our DFT code (10 atoms): 12 s on 16 vCPUs (AMD EPYC).", "HSE06 relaxation of the host's own cell in our DFT code (10 atoms): 47 s on 8 vCPUs (AMD EPYC).", "HSE06 band edges of the host in our DFT code (10 atoms): 24 s on 8 vCPUs (AMD EPYC).", "DD-RSH-CAM single point, with a search for lower states, in our DFT code (50 atoms): 837 s on 8 vCPUs (Intel Xeon).", "DD-RSH-CAM relaxation, with a search for lower states, in our DFT code, 5 runs (50 to 51 atoms): 168 to 1,028 s each on 8 vCPUs (AMD EPYC, Intel Xeon).", "DD-RSH-CAM band edges of the host in our DFT code (10 atoms): 14 s on 16 vCPUs (AMD EPYC).", "DD-RSH-CAM relaxation of the host's own cell in our DFT code (10 atoms): 58 s on 8 vCPUs (AMD EPYC).", "DD-RSH-CAM band edges of the host in our DFT code (10 atoms): 74 s on 8 vCPUs (Intel Xeon).", "HSE06 single point of a reference in our DFT code (2 atoms): 17 s on 8 vCPUs (AMD EPYC).", "r²SCAN+rVV10 single point, with a search for lower states, in our DFT code, 2 runs (50 to 51 atoms): 62 to 64 s each on 8 vCPUs (AMD EPYC, Intel Xeon).", "r²SCAN+rVV10 single point of a reference in our DFT code (2 atoms): 8 s on 8 vCPUs (Intel Xeon)."]}